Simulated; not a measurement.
{"formula": "HgRhF6", "space_group": "R-3", "property": "a calculation that gave no result", "of": {"calculation": "magnetocrystalline anisotropy", "settings": {"functional": "r2SCAN", "self-consistent": false}}, "method": {"name": "magnetocrystalline anisotropy, for the crystal as relaxed in r²SCAN", "program": "dft"}, "notes": ["The remaining notes are on the crystal's structure and ground state.", "The magnetic orders were compared without spin–orbit coupling, which is strong on Rh, and can change which is lowest.", "r²SCAN can choose the wrong magnetic order, or give one to a crystal that really has none."], "caution": "The crystal's structure or ground state is in some doubt; see the notes after the results.", "structure": {"cell": {"a": 5.146, "c": 14.646}, "sites": [["Hg", "3a", 0, 0, 0], ["Rh", "3b", 0, 0, 0.5], ["F", "18f", 0.0202, 0.3784, 0.0899]], "relaxed_in": "r²SCAN", "starting_structure": "a calculated one from the Materials Project"}, "ground_state": {"method": "r²SCAN", "program": "dft", "energy_above_hull_meV_per_atom": 0, "magnetic_order": "antiferromagnetic", "kind_of_order_is_decided_in_this_method": false}, "notes_on_the_results": {"notes": ["The anisotropy is not settled, since second variation couldn't be solved, and self-consistent runs alone aren't made for an order of so low a symmetry. The finest k-mesh has 80 points, with a smearing of 0.05 eV.", "The remaining notes are on the crystal's structure and ground state.", "The magnetic order is undecided, since the lowest states are too close to rank with confidence.", "The gap depends on the order: in r²SCAN and on the same k-points, another state, with a net moment of 1.0 μB per formula unit, has a gap that is 0.10 eV narrower.", "Without a U, the gap in r²SCAN of a compound with moments on an open d shell can be several times too narrow."]}, "run_times": {"this_calculation": ["r²SCAN single point with force-theorem magnetic anisotropy, stopped by an error (16 atoms, 80 k-points, spin-polarised): 38 s on 16 vCPUs (AMD EPYC).", "r²SCAN single point (16 atoms, 80 k-points, spin-polarised): 15 s on 16 vCPUs (AMD EPYC).", "pymatgen, Ewald sums of magnetic dipoles: 1 s on 4 vCPUs (AMD EPYC).", "Together these used 14 vCPU-minutes."]}}